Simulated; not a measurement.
{"formula": "K3Ca2NpO6", "space_group": "C2/m", "property": "magnetic ground state among collinear orders", "method": {"name": "r²SCAN+U (U = 1 eV on Np)", "program": "dft", "known_error": "Our tests don't give its error for the magnetic order of a compound of Np or Pu, and it can choose the wrong order, or give one to a crystal that really has none."}, "notes": ["The moments are spins alone, and a site's is that within a sphere whose radius is about 0.4 of its atom's shortest bond.", "A label such as O1 counts that element's sites, in the structure's order.", "The values with spin–orbit coupling rest on a further run, with no atom moved and the spins started along c. All the others leave it out. A small change in an actinide's spin doesn't show that the coupling matters little.", "The moments on neptunium are the spins alone, without the orbital moment, which opposes the spin and is usually as large or larger. The real moments on neptunium, and their order, may be quite different, or they may vanish.", "With spin–orbit coupling a gap in r²SCAN+U is usually too narrow, so it needn't be nearer the real one than the gap without."], "caution": "Some of these results are doubtful; see the notes after them.", "structure": {"cell": {"a": 6.026, "b": 10.383, "c": 6.465, "beta": 107.84}, "sites": [["K", "2a", 0, 0, 0], ["K", "4g", 0, 0.3279, 0], ["Ca", "4h", 0, 0.1664, 0.5], ["Np", "2d", 0, 0.5, 0.5], ["O", "4i", 0.2571, 0, 0.6884], ["O", "8j", 0.2172, 0.3477, 0.689]], "relaxed_in": "r²SCAN+U (U = 1 eV on Np)", "starting_structure": "a calculated one from the Alexandria database"}, "values": {"magnetic_order": "ferromagnetic", "kind_of_order_is_decided_in_this_method": false, "net_moment_μB_per_formula_unit": 2.0, "magnetisation_T": 0.12, "site_moments_μB": {"Np": 1.87, "O1": -0.04, "O2": -0.04}, "with_spin_orbit": {"sizes_of_spin_moments_μB": {"Np": 1.73}, "net_spin_moment_μB_per_formula_unit": 1.88}, "without_it_on_the_same_k_points": {"sizes_of_spin_moments_μB": {"Np": 1.87}, "net_spin_moment_μB_per_formula_unit": 2.0}, "list_of_orders": [{"order": "parallel spins", "energy_meV_per_magnetic_atom": 0}, {"order": "spins opposed in none of the Np–Np pairs at 6.00 Å and all at 6.47 Å", "energy_meV_per_magnetic_atom": 0.0}, {"order": "spins opposed in half of the Np–Np pairs at 6.00 Å and none at 6.47 Å", "energy_meV_per_magnetic_atom": 0.1}, {"order": "spins opposed in half of the Np–Np pairs at 6.00 Å and all at 6.47 Å", "energy_meV_per_magnetic_atom": 0.1}, {"order": "spins opposed in all of the Np–Np pairs at 6.00 Å and all at 6.47 Å", "energy_meV_per_magnetic_atom": 0.3}]}, "ground_state": {"method": "r²SCAN+U", "program": "dft", "energy_above_hull_meV_per_atom": 0}, "notes_on_the_results": {"notes": ["By their coarse meshes of k-points, the list's energies can be several meV off.", "The lowest orders that were compared lie within 1 meV per magnetic atom of each other, so in this method the crystal would order only below about 10 K, if at all, unless other pairs of spins couple more strongly.", "The magnetic order is undecided, since the lowest states are too close to rank with confidence. One of them has opposed spins and no net moment, and the values are for another.", "This is the lowest state found from seven collinear starts. The list's distances and energies, per Np, are from rougher runs with fewer k-points, on the structure relaxed from parallel spins. With the full k-points, and relaxed only where that promised a gain, the best other state lies within 0.1 meV per Np of it. In the rougher runs, an opposed order at +0.1 meV per Np has a gap in r²SCAN+U that is 0.07 eV wider than parallel spins'. The list leaves out further states, from +0.4 up.", "The electrons with a U may settle in several states, and this is the lowest that a search found in this cell."]}}